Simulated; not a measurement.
{"formula": "TmRh4B4", "space_group": "P4_2/nmc", "property": "plasma frequency and Fermi velocity", "method": {"name": "r²SCAN", "program": "Our DFT code and BoltzTraP2 26.3.1", "known_error": "In our tests on 28 metals, its plasma frequencies missed the measured ones by 13% in the median and were mostly too high, most of all in the magnets Fe and FeSn, at 1.7 and 2.6 times the measured."}, "notes": ["BoltzTraP2 interpolated the bands from 1638 irreducible k-points. The sums over the Fermi surface are at 300 K, without spin–orbit coupling. The plasma frequency is Drude's, unscreened. All electrons are taken to have one mean free path λ, which isn't calculated. Correlations that make electrons heavier are left out.", "The remaining notes are on the crystal's structure and ground state.", "Tm is calculated as trivalent, with its 4f electrons held in the core, so their moment and levels are left out. Its PAW file is pslibrary's, regenerated with an added f projector that was set by agreement with VASP."], "values": {"plasma_frequency_eV": 3.79, "rms_fermi_velocity_1e5_m_per_s": 3.71, "resistivity_times_mean_free_path_1e-16_ohm_m2": 13.8, "lowest_plasma_frequency_eV": 3.38, "highest_plasma_frequency_eV": 3.98, "resistivity_times_mean_free_path_along_best_axis_1e-16_ohm_m2": 13.0, "resistivity_times_mean_free_path_along_worst_axis_1e-16_ohm_m2": 15.6}, "structure": {"origin_choice": 2, "cell": {"a": 5.292, "c": 7.376}, "sites": [["Tm", "2a", 0.75, 0.25, 0.75], ["Rh", "8g", 0.25, 0.5015, 0.6035], ["B", "8g", 0.25, 0.0801, 0.8986]], "relaxed_in": "r²SCAN", "starting_structure": "a calculated one from the Materials Project"}, "ground_state": {"method": "r²SCAN", "program": "our DFT code", "energy_above_hull_meV_per_atom": 16, "magnetic_order_without_4f_moments": "none"}, "notes_on_the_results": {"notes": ["The plasma frequency is 3.98 eV in the ab plane and 3.38 along c, with a root mean square of 3.79. On their own k-mesh, these sums have 0.46 states per eV and atom at the Fermi level.", "The resistivity times λ is 13.0 × 10⁻¹⁶ Ω m² in the ab plane and 15.6 along c, with a harmonic mean of 13.8."]}, "run_times": {"this_property": ["Our DFT code, r²SCAN single point with band energies, 10 runs (18 atoms, 216 k-points): from 10 s (bands at 50 k-points) to 35 s (bands at 320 k-points) on 16 vCPUs (AMD EPYC), summing to 4.0 min.", "BoltzTraP2, band interpolation and Boltzmann transport, 5 runs (18 atoms, 6 bands): from 4 s (50 irreducible k-points) to 27 s (1,638 irreducible k-points) on 4 vCPUs (AMD EPYC), summing to 48 s.", "Together these used 67 vCPU-minutes."]}}